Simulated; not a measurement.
{"material": "amorphous Al₅₇Ca₄₃ oxide", "nominal_atomic_percent": {"Al": 24.95, "Ca": 18.82, "O": 56.24}, "how_its_cells_were_made": "The learned potential PET-MAD-S 1.6 cooled 6 melts of about 99 atoms (starting temperature 3400 to 4000 K) at 74 to 87 K/ps, with its pressure corrected to DFT's, to 45% of their starting temperature, and then to 300 K in a few ps. VASP, in r²SCAN+rVV10 without spin, then relaxed each glass's atoms and volume at 0 K. Springs kept the hot anions from pairing. So fast a quench leaves more disorder than a real glass has, and the composition may really crystallise or unmix.", "cell": "Number 3 of 6. One cell's values scatter about the glass's.", "atoms_in_the_cell": {"Al": 24, "Ca": 19, "O": 55}, "structure": {"method": "A learned potential's quench, last relaxed in r²SCAN+rVV10 by our DFT code.", "cubic_cell_side_angstrom": 10.858, "positions_angstrom": {"Al": [[10.62, 4.31, 5.06], [6.37, 3.01, 9.55], [10.47, 5.28, 10.79], [7.51, 6.09, 1.56], [10.68, 1.72, 4.88], [4.47, 10.42, 1.63], [5.01, 5.42, 10.84], [10.03, 0.42, 2.24], [2.32, 1.59, 3.08], [6.02, 0.47, 7.78], [3.23, 5.12, 8.33], [9.25, 2.89, 9.24], [0.27, 7.07, 4.05], [8.3, 8.75, 3.66], [3.54, 2.0, 8.63], [5.85, 4.97, 4.15], [8.77, 0.9, 6.75], [3.69, 9.11, 7.08], [2.68, 9.97, 9.8], [0.66, 6.36, 7.06], [8.14, 9.31, 8.6], [2.29, 0.61, 6.1], [10.72, 8.08, 9.25], [3.34, 6.39, 5.55]], "Ca": [[10.75, 9.51, 6.18], [5.61, 8.39, 9.8], [9.9, 8.23, 1.28], [2.16, 5.36, 2.43], [7.91, 5.96, 9.14], [1.79, 2.53, 0.14], [1.9, 9.58, 2.29], [10.55, 0.08, 9.74], [9.72, 3.79, 2.31], [5.09, 10.52, 4.55], [7.58, 1.45, 3.86], [7.33, 0.26, 0.72], [5.2, 7.66, 2.32], [0.79, 3.0, 7.59], [6.5, 7.59, 6.12], [2.54, 7.21, 10.34], [7.47, 3.67, 6.35], [3.49, 3.26, 5.17], [5.03, 2.91, 2.13]], "O": [[10.83, 2.21, 9.7], [4.89, 10.38, 6.85], [9.31, 0.56, 5.09], [9.69, 4.59, 9.4], [9.24, 8.87, 9.93], [1.04, 3.11, 5.11], [5.78, 9.5, 0.84], [3.01, 1.92, 7.0], [9.84, 8.19, 4.46], [9.22, 10.35, 7.69], [3.06, 0.82, 1.69], [10.59, 4.97, 6.64], [4.23, 7.73, 6.19], [1.51, 6.83, 5.45], [1.12, 9.27, 9.4], [2.84, 3.55, 9.1], [2.23, 9.75, 6.39], [6.82, 10.38, 9.05], [0.18, 6.92, 10.52], [0.54, 1.12, 3.26], [2.68, 0.83, 9.58], [10.48, 7.66, 7.59], [0.69, 4.34, 0.93], [5.76, 0.79, 2.39], [0.09, 10.44, 1.03], [5.39, 3.7, 10.86], [7.85, 2.18, 10.08], [4.36, 6.02, 9.31], [0.58, 0.92, 6.31], [8.83, 10.02, 2.55], [9.27, 2.42, 7.51], [2.84, 3.23, 2.81], [4.16, 5.76, 4.11], [3.03, 0.96, 4.54], [3.67, 8.91, 8.8], [7.05, 1.19, 6.53], [3.17, 9.32, 0.48], [10.76, 5.39, 3.71], [6.91, 4.19, 8.41], [5.29, 1.81, 8.73], [1.01, 7.57, 2.56], [1.78, 6.12, 8.37], [7.28, 7.87, 8.18], [6.88, 5.6, 5.37], [3.82, 6.11, 1.08], [5.73, 3.21, 4.39], [6.91, 9.16, 4.6], [7.84, 7.55, 2.42], [9.38, 3.12, 4.59], [6.49, 6.45, 0.14], [8.9, 1.72, 2.0], [6.43, 5.08, 2.49], [3.43, 4.98, 6.6], [9.04, 5.53, 0.97], [4.04, 9.38, 3.03]]}}, "density": {"method": "The volume that VASP's r²SCAN+rVV10 gave after the learned potential's quench.", "known_error": "It was 4% from the measured density (root mean square) in 45 oxide glasses and dense films.", "g_per_cm3": 2.97}, "thermal_conductivity": {"method": "Calculated by the harmonic theory of Allen and Feldman, in r²SCAN+rVV10 without spin, by our plane-wave PAW DFT code. That relaxed the cell's atoms again at its volume, to 0.003 eV/Å, and found its force constants by perturbation theory, at 500 eV and Γ. They were interpolated to 4×4×4 wavevectors, with the long-ranged forces of the Born charges. A mode's diffusivity sums its couplings to the others by the heat flux, and we gave that sum's delta function a Gaussian's standard deviation of 1.2 meV, which is four spacings of the lower half of the modes. The modes have Bose–Einstein statistics, and the structure is frozen at every temperature. Anharmonicity, the long free paths of sound waves, any electrons' heat and a film's interfaces are left out.", "known_error": "It usually reads low, and it failed its check on films. For about 55 bulk oxide glasses at room temperature, it gave a median 0.8 of the measured value, and 0.65 to 1.1 for eight in ten. About a quarter of those were measured as diffusivities, which we multiplied by our own heat capacities. For 19 oxide and nitride films the median was 0.8 too, but that range was 0.5 to 1.6, and it predicted the changes between one laboratory's films no better than assuming none. In–Zn and In–Ga–Zn oxides read 0.45 to 0.75, and no oxide of Hf or Zr could be checked. Other temperatures are nearly unchecked, and the cold values can be much lower still, as Si₃N₄'s was at 100 K.", "at_300_k_w_per_m_k": 1.09, "along_x_y_and_z_at_300_k_w_per_m_k": [1.1, 1.2, 0.981], "by_temperature_w_per_m_k": {"100 K": 0.547, "150 K": 0.771, "200 K": 0.92, "250 K": 1.02, "300 K": 1.09, "400 K": 1.18, "500 K": 1.23, "600 K": 1.26}}, "dielectric_response": {"method": "Perturbation theory in r²SCAN+rVV10 by our DFT code, on a shifted 2×2×2 mesh, with the ions' part from the harmonic modes at Γ. One soft mode can dominate that part in a cell.", "known_error": "These weren't themselves checked against measurements. In 356 oxide cells both constants were a median 2% above those of a method in VASP, whose static constant erred by about 25% against measured oxides. That one was 1.6 to 1.8 times too high for five of nine films with much La or Zr, and only 0.4 to 0.6 of the four highest measured constants, those of Nb₂O₅, SrTa₂O₆, LaLuO₃ and a bismuth borate.", "electronic_dielectric_constant": 2.9, "static_dielectric_constant": 10.5, "mean_born_charges_e": {"Al": 2.52, "Ca": 2.33, "O": -1.9}}, "run_times": ["r²SCAN+rVV10 relaxation, perturbation theory with a field and Allen–Feldman sums in our DFT code (98 atoms): 379 s on 16 vCPUs (AMD EPYC)."]}